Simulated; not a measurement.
{"formula": "Ba5PdAg2", "space_group": "C2/c", "property": "orbital make-up of the electronic states", "method": {"name": "r²SCAN, with Löwdin's projections of the states", "program": "our DFT code", "known_error": "In our tests on 61 crystals, our DFT code and VASP agreed within 0.05 eV on a centre and 1 point on a share nine times in ten, but another choice of orbitals often changes a share by 10 to 60% of itself, and typically moves a centre by 0.1 eV, or by 0.3 for an early metal's d and 0.7 for a metal's p."}, "notes": ["Our DFT code projects the states on free atoms' orbitals, made orthogonal by Löwdin's method, and our own script averages over energy, so counts and shares are approximate.", "A shell's centre is the mean energy of the middle 80% of its filled states, over all its element's atoms, and its marks are the means around their 10% and 90% points. Its count includes its share of the bonds, so a formally empty shell has one too.", "Energies are from the Fermi level, and states are counted down to −12 eV, or −17 for Ba 5p. A shell may have gaps between its marks, so its centre is a mean and needn't be a level. Weight in a distant band can pull a mark far out, and the centre too.", "Densities of states are of both spins, and are converged to about 5%, except beside narrow peaks and in dips. Those at the Fermi level are averaged over about 0.1 eV, so beside a steep edge they take in its tail.", "The rest of the states lies in shells that aren't named, such as most elements' outer s, or in no orbital, as between the atoms. Most metals' empty p shells aren't projected on, so their neighbours' counts and shares take in part of that weight.", "The empty d shell of Ba is projected on for the shares, and not for the counts.", "The d shell of Ba is wide enough to take in part of the neighbours' states, so its weight at the Fermi level can be too high.", "These states are calculated without spin–orbit coupling, which would split Ba 5p."], "values": {"filled_shells": {"Ba 5p": {"electrons_per_atom": 6.0, "centre_eV": -14.48, "lower_mark_eV": -14.7, "upper_mark_eV": -14.2}, "Pd 4d": {"electrons_per_atom": 9.7, "centre_eV": -2.97, "lower_mark_eV": -3.1, "upper_mark_eV": -2.8}, "Ag 4d": {"electrons_per_atom": 9.9, "centre_eV": -4.9, "lower_mark_eV": -5.0, "upper_mark_eV": -4.8}}, "states_at_the_fermi_level_per_eV_per_atom": 0.6, "mean_states_per_eV_per_atom_in_ranges_from_the_fermi_level": {"−1.5 to 0 eV": 0.51, "−0.3 to 0 eV": 0.64, "0 to 0.3 eV": 0.91, "0 to 1.5 eV": 1.34}, "shares_at_the_fermi_level_percent": {"Ba 5d": 70, "Pd 4d": 1, "Ag 4d": 1, "the rest": 29}, "states_at_the_fermi_level_per_eV_per_atom_of_its_element": {"Ba 5d": 0.67, "Pd 4d": 0.039, "Ag 4d": 0.016}}, "structure": {"cell": {"a": 19.728, "b": 7.937, "c": 8.803, "beta": 97.55}, "sites": [["Ba", "4e", 0, 0.0742, 0.25], ["Ba", "8f", 0.0979, 0.39, 0.9209], ["Ba", "8f", 0.2134, 0.0728, 0.305], ["Pd", "4c", 0.25, 0.25, 0], ["Ag", "8f", 0.1008, 0.2047, 0.571]], "relaxed_in": "r²SCAN", "starting_structure": "a calculated one from the Alexandria database"}, "ground_state": {"method": "r²SCAN", "program": "our DFT code", "energy_above_hull_meV_per_atom": 30, "magnetic_order": "none"}, "notes_on_the_results": {"notes": ["Within 1.5 eV of the Fermi level the density of states, per eV and atom and averaged over about 0.1 eV, is highest (1.98) at +1.05 eV. Within 1.5 eV of the Fermi level it is lowest (0.028) at −1.35 eV."]}, "run_times": {"this_property": ["Our DFT code, r²SCAN single point with density of states, 2 runs (16 atoms, 100 k-points, 648-point k-mesh for the density of states): 2.1 min each on 16 vCPUs (AMD EPYC).", "Of these, the runs added for the analysis of the shells (methods run: r²SCAN) used 33 vCPU-minutes.", "Of these, the runs added for the analysis of the Fermi level (methods run: r²SCAN) used 33 vCPU-minutes.", "A calculation may also rest on runs that weren't added for it."]}}